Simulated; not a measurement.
{"formula": "Mg2SnO4", "space_group": "Imma", "property": "point defect", "of": {"defect": "Sb on Sn's site"}, "method": {"name": "DD-RSH-CAM supercell at one k-point, with the atoms held where r²SCAN left them after a search in PBEsol, and corrected for its size", "program": "VASP 6.6.1, with our DFT code for the band gap and the permittivities, and pydefect 0.10.1 for the correction", "known_error": "Seventeen donors' levels were 0.19 eV from measured ones on average, but the six deeper than 0.1 eV were 0.4 off and the worst 1.7."}, "notes": ["Charges from +1 to −1 were calculated, in a supercell of 84 atoms whose images lie 10.5 Å apart. There, at one mean-value k-point, away from Γ, VASP relaxed eleven defect structures with PBEsol, and then, with r²SCAN, the best at each charge that the defect held. A relaxation stops, often at its first step in the second functional, once it is predicted to gain under 4 meV more in the first or 8 meV in the second, and that gain is counted. One that runs out of steps may have up to 50 meV left. The size correction (after Kumagai and Oba) uses a static permittivity of 7.5 to 8.8 by axis.", "VASP then ran DD-RSH-CAM on four of the defect's structures and on the perfect cell, with the atoms held. Those are the states that were stable in r²SCAN or might become so, and the hybrid hasn't tested any other charge. The valence-band top is the perfect cell's highest level, moved by r²SCAN's step from its k-point to the true top, and the gap of 6.2 eV is DD-RSH-CAM's by our DFT code. These values leave out spin–orbit coupling, which hardly changes the ground state's gap. DD-RSH-CAM's share of exact exchange falls from 100% at short range to 31% at long range, which is the inverse of the crystal's electronic permittivity, and is half way between at 0.3 Å.", "Only the nearest neighbours are listed, so longer bonds may be left out.", "In our tests on nine oxides of Zn, Cd or main-group metals, DD-RSH-CAM's gap was always wider than the measured one, by 0.7 eV on average. So this gap may be too wide, and levels may lie nearer one edge or both than is given.", "The remaining notes are on the crystal's structure and ground state.", "The gap in r²SCAN is typically 20 to 30% too narrow, by our tests."], "caution": "Some of these results are doubtful; see the notes after them.", "values": {"host_band_gap_eV": 6.22, "stable_charges": null, "transition_levels": [{"charges": "+1/-1", "above_valence_band_eV": null, "below_conduction_band_eV": null}]}, "structure": {"cell": {"a": 6.046, "b": 6.216, "c": 8.596}, "sites": [["Mg", "4c", 0.25, 0.25, 0.25], ["Mg", "4e", 0, 0.25, 0.6371], ["Sn", "4a", 0, 0, 0], ["O", "8h", 0, 0.0181, 0.2357], ["O", "8i", 0.2334, 0.25, 0.0037]], "relaxed_in": "r²SCAN", "starting_structure": "a calculated one from the Materials Project"}, "ground_state": {"method": "r²SCAN", "program": "our DFT code", "energy_above_hull_meV_per_atom": 10, "magnetic_order": "none"}, "notes_on_the_results": {"notes": ["As the Fermi level rises through the gap, the defect's charge seems to go from +1 to −1. (+1/−1) isn't settled: at a charge of 0, the study in r²SCAN, with self-interaction taken out, traps its electron, and the hybrid binds it less than that study does, and by under 0.6 eV if at all, on a structure from that study. Whatever that state's energy, the charges +1 and −1 cross 6.00 eV above the valence-band top and 0.21 eV below the conduction-band bottom, so the donor level is at least that deep. The charge of −1 may not be stable at all, since the state at a charge of 0 may lie lower.", "Counting from the valence-band top, the study from r²SCAN's energies, in HSE06's gap of 4.5 eV, has (+1/0) at 3.67 eV. That puts (+1/0) 0.80 eV below HSE06's conduction-band bottom. That study's energy at a charge of 0 isn't plain r²SCAN's, whose self-interaction tends to spread a carrier. The trapped electron's energy is taken from its orbital, as calculated in the same structure without that carrier. Not all of that study's levels are settled.", "At a charge of +1, it has 6 O at 1.96 to 2.02 Å, where Sn had 6 O at 2.03 to 2.10 Å. At a charge of −1, it has 6 O at 2.21 to 2.29 Å, where Sn had 6 O at 2.03 to 2.10 Å.", "With self-interaction taken out, the study in r²SCAN traps an electron 0.80 eV from the conduction-band bottom, at a charge of 0. Methods can differ by half an eV or more on such a carrier, even on one structure.", "These further numbers aren't settled. A state at a charge of 0 isn't counted, since a carrier is bound less than in r²SCAN with its self-interaction taken out. If it is counted, then by DD-RSH-CAM's own states, at +1, 0 and −1, the metastable (+1/0) lies 0.08 eV below the conduction-band bottom.", "No starting structure put a second electron into the first one's distortion, so a state with two may lie lower than any here, which would deepen its level or add one.", "The remaining notes are on the crystal's structure and ground state.", "The crystal lies 10 meV per atom above another structure of this formula, one from Alexandria in space group P4_122."]}, "run_times": {"this_property": ["Our DFT code, r²SCAN DFPT permittivity and Born charges with their ground state (14 atoms, 4×4×4 k-mesh, further k-points of its own for the field's response): 10 s on 16 vCPUs (AMD EPYC).", "Our DFT code, RPA@r²SCAN dielectric matrix at one q-point with its ground state (14 atoms, 4 k-points, 674 empty bands, 150 eV screening cutoff): 13 s on 16 vCPUs (Intel Xeon).", "Our DFT code, DD-RSH-CAM single point (14 atoms, 3×3×3 k-mesh): 22 s on 16 vCPUs (AMD EPYC).", "Our DFT code, DD-RSH-CAM's screened stand-in single point with band energies (14 atoms, 3×3×3 k-mesh, bands at 1 k-point): 21 s on 16 vCPUs (Intel Xeon).", "Our DFT code, r²SCAN single point (14 atoms, 4×4×4 k-mesh): 9 s on 4 vCPUs (AMD EPYC).", "Our DFT code, HSE06 single point with band energies (14 atoms, 3×3×3 k-mesh, bands at 1 k-point): 14 s on 16 vCPUs (AMD EPYC).", "Our DFT code, r²SCAN single point with band energies (14 atoms, 5×5×5 k-mesh, bands at 4 k-points): 11 s on 4 vCPUs (AMD EPYC).", "Our DFT code, r²SCAN DFPT Γ-point phonons, permittivity and Born charges with their ground state (14 atoms, 4×4×4 k-mesh, further k-points of its own for the field's response): 23 s on 16 vCPUs (AMD EPYC).", "pydefect, finite-size charge corrections, 16 runs: 1 to 5 s each on 4 vCPUs (AMD EPYC), summing to 52 s.", "Its runs, timed or not, include those on the perfect crystal, and the semilocal search for the defect's structures."]}}